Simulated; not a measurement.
{"material": "amorphous SiO₂/largely crystalline HfO₂ with an oxide layer of 75% Pa and 25% Nb", "family": "dipole layers between amorphous silica and largely crystalline hafnia", "design": {"dopant": "Nb", "codopant": "Pa", "share": 75}, "added_cations_1e14_per_cm2": {"Nb": 1.81, "Pa": 5.44}, "method": "Learned potentials made this structure. NEP89 quenched the two films, and PET-MAD relaxed them, and then, with every mass set to 25 u, melted the middle of the stack at 5000 K, held it at 3200 K for 4.5 ps, cooled it to 1400 K in 9 ps and then to 100 K, and relaxed it. r²SCAN at 500 eV (PAW, Γ point, dipole correction) then relaxed it for up to 12 steps, towards 0.12 eV/Å. Atoms tagged 0 stayed where the potentials put them, and those tagged 2 moved as one body. The undoped stacks' and crystalline oxides' values were calculated beforehand in the DFT code, with the same PAW files. A threshold shift is the vacuum step of a blank, which is the same stack with a layer of HfO₂, less this stack's.", "check_against_measurements": "This method missed its check: for six elements, differences between mean shifts were 0.32 V off, where 0.25 was allowed and predicting no change gives 0.44. That supports a large change's direction, and not its size. The other quantities are unchecked. No measured shift was compared for Nb. No measured shift was compared for Pa.", "limits": "There is no silicon channel, gate metal or fixed charge, and the layer was put at the interface by hand. The potentials have no explicit long-range electrostatics. PET-MAD's energies favour large dipoles more than r²SCAN's do, so it probably exaggerates differences between layers. The slab's free faces can set its gap. The melt's height is fixed by an assumed volume for each oxide, which the added thickness mostly repeats.", "note": "This is one small glass. Its step scatters from glass to glass by 0.6 to 1.2 V, depending on the layer, so only the mean of many is a prediction. A state's shares are as the DFT code divides it among the atoms, and another division would give other shares.", "zero_of_the_shifts": "The blank only adds HfO₂ to HfO₂, which should shift nothing, yet its vacuum step lies 0.26 ± 0.05 V from that of the stack with no layer, for an unknown cause. So the zero of these shifts is unsure by about that much, and those from the blank were mostly more negative than the measured ones. This layer's mean shift is negative from the blank and positive from the stack with no layer, so the calculation doesn't show which way it moves a threshold.", "threshold_shift_of_all_cells_V": {"mean": -0.155, "standard_error": 0.06, "cells": 128, "mean_from_the_stack_with_no_layer": 0.11}, "r2SCAN": {"vacuum_step_hafnia_less_silica_eV": -0.851, "slab_gap_eV": 2.521, "highest_filled_state_shares": {"O": 0.96, "Si": 0.0, "Hf": 0.04, "Nb": 0.0, "Pa": 0.0}, "lowest_empty_state_shares": {"O": 0.1, "Si": 0.0, "Hf": 0.01, "Nb": 0.0, "Pa": 0.88}, "threshold_shift_V": -0.974, "largest_force_left_eV_per_angstrom": 0.106, "dopants": {"Nb": {"effective_coordination_number": 5.34, "oxygen_bond_angstrom": 1.984, "share_of_its_oxygens_on_Si": 0.17, "share_of_its_oxygens_on_Hf": 0.58}, "Pa": {"effective_coordination_number": 5.83, "oxygen_bond_angstrom": 2.203, "share_of_its_oxygens_on_Si": 0.14, "share_of_its_oxygens_on_Hf": 0.69}}, "Si_O_Si_bridges": 45, "oxygens_on_one_Si": 6, "O_O_bonds": 0}, "structure_from_the_learned_potentials": {"cell_angstrom": [10.5, 10.5, 29.0], "elements": "O Si O O O O O O Si Si O O O Si O O O Si O O Si O O O Si Si O Si Si Si Si O O O O O O Si Si O Si O Si O O O O O Si Si O O O Si O O O Si O O Si O Si O O Si Si O O O O O Hf O O O Hf O O O O O O O O O Hf O Hf O O O O O O O Hf O O O O O Hf O Hf O O O Hf O Hf Hf Hf O O O Hf O Hf Hf O O O Hf Hf O Hf O Hf O O Hf O O O Hf O Hf Hf Hf O Hf O O O Nb Pa O O O O O O Pa O Pa O O O Pa O Pa O O O O Pa Nb O O O O", "tags": "1100001100011111010100011011000110001000100101011100010010010101011010002121112222112222121221221112211112122222121211112112212221221111121221111111111111111111111111111111", "positions_angstrom": [[9.533, 3.74, 11.918], [0.779, 1.22, 9.144], [7.84, 9.416, 5.504], [8.157, 5.403, 7.293], [1.144, 0.239, 5.75], [3.814, 4.537, 5.491], [6.305, 8.729, 10.28], [6.797, 0.757, 9.503], [5.002, 1.686, 6.026], [2.759, 5.348, 6.454], [5.724, 2.92, 5.28], [3.635, 1.612, 11.606], [4.322, 10.252, 9.817], [3.147, 0.219, 10.881], [7.346, 5.001, 11.373], [5.684, 6.778, 12.097], [7.448, 3.324, 8.802], [8.947, 5.036, 11.182], [1.737, 1.59, 7.873], [0.224, 8.643, 12.389], [8.158, 5.497, 5.666], [0.932, 2.723, 5.552], [3.029, 6.828, 5.872], [9.296, 5.01, 9.607], [9.549, 7.992, 11.507], [9.995, 9.21, 8.556], [9.735, 8.543, 9.999], [0.464, 2.968, 11.719], [6.322, 9.556, 6.07], [4.019, 7.942, 6.488], [8.679, 4.283, 8.343], [5.253, 5.618, 9.844], [8.059, 8.305, 12.094], [1.177, 5.092, 6.352], [6.14, 9.698, 7.688], [0.122, 8.522, 5.508], [1.567, 4.029, 12.305], [4.744, 5.787, 8.35], [5.435, 4.437, 5.735], [9.903, 0.354, 8.606], [5.772, 5.31, 11.347], [5.652, 0.36, 5.41], [0.051, 3.935, 6.13], [4.909, 4.149, 12.099], [9.838, 3.474, 7.525], [5.377, 2.739, 10.133], [8.956, 8.503, 7.544], [1.752, 0.297, 10.068], [1.663, 8.965, 13.061], [6.29, 2.199, 8.927], [4.578, 7.365, 7.924], [5.369, 8.294, 5.656], [9.338, 4.465, 5.176], [6.468, 8.253, 11.828], [8.583, 6.984, 5.265], [2.973, 9.179, 6.397], [0.476, 2.492, 10.129], [1.333, 9.26, 6.354], [5.412, 1.902, 7.571], [7.553, 8.462, 15.298], [9.041, 8.372, 5.922], [5.613, 8.976, 12.999], [1.845, 1.586, 6.253], [0.445, 1.655, 12.66], [5.596, 4.886, 7.297], [5.002, 2.524, 11.706], [5.854, 9.94, 9.285], [3.397, 1.702, 5.843], [1.267, 9.814, 14.39], [3.217, 5.222, 8.036], [0.969, 8.95, 7.911], [6.674, 5.241, 5.036], [6.442, 7.869, 23.538], [6.35, 9.197, 20.125], [10.398, 6.13, 23.911], [8.223, 6.166, 20.128], [3.254, 0.92, 19.361], [9.29, 2.862, 20.278], [2.34, 9.627, 23.958], [5.144, 9.618, 23.907], [2.658, 4.371, 22.134], [10.439, 4.382, 21.948], [8.765, 9.912, 20.269], [3.72, 2.17, 17.657], [2.34, 6.121, 23.952], [7.914, 0.872, 22.147], [6.44, 0.87, 23.534], [7.586, 9.623, 23.964], [6.169, 2.258, 17.566], [10.445, 0.874, 21.951], [1.44, 5.264, 16.381], [10.39, 2.634, 23.902], [2.664, 0.872, 22.143], [1.266, 5.881, 20.18], [5.195, 7.864, 21.949], [7.917, 7.876, 22.153], [5.304, 4.882, 15.59], [2.369, 4.151, 18.557], [9.976, 0.117, 16.671], [5.188, 4.368, 21.941], [2.334, 2.626, 23.953], [6.097, 7.52, 18.33], [0.772, 3.918, 19.98], [1.039, 8.254, 16.475], [6.994, 1.461, 14.505], [10.447, 7.888, 21.958], [5.364, 0.977, 18.994], [7.911, 4.378, 22.141], [3.778, 6.121, 22.424], [7.581, 2.623, 23.953], [9.029, 6.126, 22.437], [1.19, 4.375, 23.531], [6.036, 8.902, 16.734], [5.193, 0.865, 21.946], [4.204, 6.112, 20.247], [5.143, 6.114, 23.903], [4.524, 8.021, 19.513], [8.603, 2.664, 14.885], [8.0, 8.098, 19.429], [2.449, 9.755, 16.5], [5.139, 2.622, 23.9], [5.929, 2.906, 15.572], [4.016, 5.801, 14.166], [1.196, 7.876, 23.541], [1.191, 0.875, 23.536], [0.772, 3.258, 15.037], [3.78, 9.622, 22.43], [7.586, 6.119, 23.962], [9.024, 2.627, 22.428], [2.048, 1.196, 15.952], [10.396, 9.634, 23.922], [3.775, 2.622, 22.423], [3.739, 2.65, 20.365], [4.233, 9.478, 17.602], [9.96, 8.166, 18.691], [4.376, 4.317, 19.418], [7.886, 1.332, 18.588], [6.436, 4.371, 23.529], [6.87, 0.546, 20.206], [9.033, 9.627, 22.442], [2.665, 7.874, 22.146], [8.123, 4.291, 19.402], [10.039, 4.756, 18.636], [7.843, 9.146, 17.68], [1.709, 10.422, 18.327], [4.431, 7.756, 14.055], [10.185, 0.886, 18.74], [3.663, 9.693, 20.327], [3.324, 3.762, 15.409], [6.024, 1.846, 12.761], [9.679, 6.392, 11.651], [2.77, 9.661, 12.071], [2.87, 7.502, 18.434], [1.755, 5.116, 14.206], [7.822, 3.745, 17.464], [9.342, 8.55, 16.098], [8.656, 0.243, 14.218], [0.322, 2.51, 17.505], [7.238, 5.206, 15.097], [1.003, 6.672, 18.296], [6.268, 3.437, 19.488], [9.092, 4.624, 15.852], [10.248, 5.682, 14.313], [2.433, 7.567, 13.481], [6.376, 0.505, 16.207], [1.311, 1.895, 19.841], [10.454, 1.236, 14.7], [2.223, 3.072, 16.78], [5.057, 4.604, 17.519], [9.223, 6.522, 16.793], [5.341, 7.192, 15.638], [3.866, 9.191, 15.042]]}, "structure_after_r2SCAN": {"cell_angstrom": [10.5, 10.5, 29.0], "elements": "O Si O O O O O O Si Si O O O Si O O O Si O O Si O O O Si Si O Si Si Si Si O O O O O O Si Si O Si O Si O O O O O Si Si O O O Si O O O Si O O Si O Si O O Si Si O O O O O Hf O O O Hf O O O O O O O O O Hf O Hf O O O O O O O Hf O O O O O Hf O Hf O O O Hf O Hf Hf Hf O O O Hf O Hf Hf O O O Hf Hf O Hf O Hf O O Hf O O O Hf O Hf Hf Hf O Hf O O O Nb Pa O O O O O O Pa O Pa O O O Pa O Pa O O O O Pa Nb O O O O", "tags": "1100001100011111010100011011000110001000100101011100010010010101011010002121112222112222121221221112211112122222121211112112212221221111121221111111111111111111111111111111", "positions_angstrom": [[9.531, 3.768, 11.853], [0.759, 1.238, 9.122], [7.84, 9.416, 5.504], [8.157, 5.403, 7.293], [1.144, 0.239, 5.75], [3.814, 4.537, 5.491], [6.319, 8.722, 10.191], [6.782, 0.784, 9.511], [5.002, 1.686, 6.026], [2.759, 5.348, 6.454], [5.724, 2.92, 5.28], [3.636, 1.645, 11.587], [4.316, 10.281, 9.789], [3.146, 0.268, 10.842], [7.349, 4.992, 11.316], [5.747, 6.825, 12.044], [7.448, 3.324, 8.802], [8.943, 5.07, 11.139], [1.737, 1.59, 7.873], [0.159, 8.713, 12.385], [8.158, 5.497, 5.666], [0.932, 2.723, 5.552], [3.029, 6.828, 5.872], [9.313, 5.046, 9.573], [9.506, 8.048, 11.487], [9.995, 9.21, 8.556], [9.736, 8.565, 9.989], [0.481, 3.04, 11.6], [6.322, 9.556, 6.07], [4.019, 7.942, 6.488], [8.679, 4.283, 8.343], [5.238, 5.632, 9.842], [8.036, 8.413, 12.065], [1.177, 5.092, 6.352], [6.14, 9.698, 7.688], [0.122, 8.522, 5.508], [1.579, 4.155, 12.067], [4.744, 5.787, 8.35], [5.435, 4.437, 5.735], [9.903, 0.354, 8.606], [5.79, 5.342, 11.329], [5.652, 0.36, 5.41], [0.051, 3.935, 6.13], [4.947, 4.17, 12.091], [9.838, 3.474, 7.525], [5.312, 2.791, 10.059], [8.956, 8.503, 7.544], [1.737, 0.343, 10.059], [1.605, 9.1, 12.997], [6.279, 2.217, 8.918], [4.578, 7.365, 7.924], [5.369, 8.294, 5.656], [9.338, 4.465, 5.176], [6.457, 8.309, 11.75], [8.583, 6.984, 5.265], [2.973, 9.179, 6.397], [0.442, 2.55, 10.026], [1.333, 9.26, 6.354], [5.412, 1.902, 7.571], [7.344, 8.715, 14.973], [9.041, 8.372, 5.922], [5.525, 9.1, 12.805], [1.845, 1.586, 6.253], [0.505, 1.73, 12.54], [5.596, 4.886, 7.297], [5.002, 2.559, 11.637], [5.847, 9.968, 9.266], [3.397, 1.702, 5.843], [1.25, 10.036, 14.257], [3.217, 5.222, 8.036], [0.969, 8.95, 7.911], [6.674, 5.241, 5.036], [6.388, 8.272, 23.193], [6.291, 9.598, 19.754], [10.344, 6.533, 23.566], [8.163, 6.517, 19.823], [3.195, 1.311, 19.078], [9.271, 3.215, 19.943], [2.286, 10.029, 23.613], [5.091, 10.021, 23.562], [2.605, 4.774, 21.789], [10.385, 4.785, 21.603], [8.746, 10.295, 19.913], [3.638, 2.49, 17.369], [2.287, 6.524, 23.607], [7.86, 1.275, 21.802], [6.386, 1.272, 23.189], [7.532, 10.026, 23.619], [6.109, 2.628, 17.291], [10.391, 1.276, 21.606], [1.315, 5.469, 16.07], [10.336, 3.037, 23.557], [2.61, 1.274, 21.798], [1.234, 6.282, 19.79], [5.141, 8.266, 21.604], [7.863, 8.279, 21.808], [5.314, 5.075, 15.256], [2.327, 4.523, 18.223], [10.006, 0.301, 16.55], [5.134, 4.771, 21.597], [2.28, 3.028, 23.608], [6.039, 7.828, 18.062], [0.75, 4.33, 19.685], [0.89, 8.45, 16.174], [7.068, 1.619, 14.337], [10.393, 8.29, 21.613], [5.289, 1.405, 18.73], [7.857, 4.78, 21.796], [3.725, 6.523, 22.08], [7.528, 3.026, 23.608], [8.975, 6.529, 22.092], [1.137, 4.778, 23.186], [5.95, 9.178, 16.45], [5.14, 1.268, 21.602], [4.092, 6.515, 19.869], [5.09, 6.517, 23.558], [4.424, 8.432, 19.159], [8.654, 2.826, 14.732], [7.934, 8.441, 19.124], [2.375, 9.861, 16.418], [5.086, 3.024, 23.555], [5.946, 3.124, 15.259], [4.008, 5.978, 13.857], [1.143, 8.279, 23.196], [1.137, 1.278, 23.191], [0.827, 3.473, 14.713], [3.726, 10.025, 22.085], [7.532, 6.522, 23.617], [8.97, 3.029, 22.083], [2.005, 1.391, 15.791], [10.342, 10.037, 23.577], [3.721, 3.025, 22.078], [3.657, 3.074, 20.037], [4.251, 9.86, 17.412], [9.856, 8.372, 18.389], [4.358, 4.702, 19.118], [7.822, 1.71, 18.288], [6.383, 4.773, 23.185], [6.794, 0.939, 19.892], [8.979, 10.029, 22.097], [2.611, 8.277, 21.801], [8.08, 4.642, 19.112], [10.006, 5.089, 18.307], [7.793, 9.419, 17.321], [1.646, 10.731, 18.153], [4.362, 7.923, 13.892], [10.126, 1.21, 18.512], [3.611, 10.078, 20.019], [3.279, 4.029, 15.158], [6.098, 1.854, 12.584], [9.617, 6.455, 11.588], [2.76, 9.676, 11.999], [2.741, 8.035, 17.956], [1.757, 5.322, 13.927], [7.744, 4.141, 17.178], [9.176, 8.887, 15.725], [8.749, 0.335, 14.213], [0.188, 2.781, 17.093], [7.256, 5.391, 14.753], [0.894, 6.984, 17.897], [6.24, 3.809, 19.24], [9.094, 4.858, 15.592], [10.244, 5.785, 14.001], [2.331, 7.696, 13.461], [6.32, 0.757, 15.978], [1.26, 2.312, 19.46], [10.559, 1.477, 14.62], [2.143, 3.356, 16.519], [5.066, 4.776, 17.201], [9.177, 6.834, 16.365], [5.256, 7.326, 15.444], [3.82, 9.347, 14.934]]}, "run_times": ["melt and quench of 2 cells with the learned potential PET-MAD, 64 runs (172 atoms): 2,257 to 5,533 s each on 4 vCPUs (AMD EPYC, Intel Xeon).", "r²SCAN relaxation, 128 runs (172 atoms): 308 to 2,374 s each on 16 vCPUs (AMD EPYC, Intel Xeon).", "HSE06 single point, 4 runs (172 atoms): 555 to 691 s each on 16 vCPUs (AMD EPYC)."]}